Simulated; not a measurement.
{"formula": "CsSr(CO3)2", "space_group": "C2/c", "property": "relaxed structure and formation energy", "method": {"name": "r²SCAN", "program": "dft", "known_error": "On oxides and halides in our tests, it missed measured formation enthalpies by 0.07 eV per atom and volumes by 1% on average. Its competing phases and elements may have used any of our builds. Put on one zero, their energies agreed within 0.13 meV per atom in nine of ten, but about one magnetic run in fifty ended in another state."}, "notes": ["A learned potential took the relaxation's first steps, and DFT finished it. No distortion of lower symmetry was looked for, except any that an order of spins or orbitals brings, so the crystal may be unstable against one.", "The hull is built from a list of measured and predicted phases of these elements, in the same method. Most of those were relaxed by a learned potential and then loosely by DFT, which in a few left the potential's cell as it was.", "The states at the Fermi level are averaged over about 0.1 eV.", "A label such as O1 counts that element's sites, in the structure's order.", "Our list of phases has no other structure of this formula, so none was compared.", "r²SCAN can give a metal moments that are too large, or that the real one lacks, and can choose the wrong order."], "caution": "Some of these results are doubtful; see the notes after them.", "structure": {"cell": {"a": 9.364, "b": 10.197, "c": 7.61, "beta": 112.64}, "sites": [["Cs", "4e", 0, 0.1195, 0.25], ["Sr", "4e", 0, 0.6088, 0.25], ["C", "8f", 0.2264, 0.3822, 0.2486], ["O", "8f", 0.0946, 0.3809, 0.1077], ["O", "8f", 0.1793, 0.2124, 0.7256], ["O", "8f", 0.2413, 0.0207, 0.637]], "relaxed_in": "r²SCAN", "before_relaxation": {"source": "a calculated one from the Alexandria database", "space_group": "C2/c", "cell": {"a": 9.42, "b": 10.43, "c": 7.801, "beta": 113.21}, "sites": [["Cs", "4e", 0, 0.1216, 0.25], ["Sr", "4e", 0, 0.6087, 0.25], ["C", "8f", 0.2271, 0.3802, 0.2442], ["O", "8f", 0.0948, 0.3788, 0.1026], ["O", "8f", 0.1787, 0.2142, 0.7263], ["O", "8f", 0.2404, 0.0229, 0.6441]]}}, "values": {"formation_energy_eV_per_atom": -1.953, "energy_above_hull_meV_per_atom": 70, "cohesive_energy_eV_per_atom": 5.43, "band_gap_eV": 0.0, "states_at_fermi_level_per_eV_per_atom": 0.45, "unenhanced_sommerfeld_coefficient_mJ_per_K2_per_mol_of_atoms": 1.07, "density_g_per_cm3": 3.37, "volume_Å3_per_atom": 16.77, "magnetic_order": "ferromagnetic", "kind_of_order_is_decided_in_this_method": false, "net_moment_μB_per_formula_unit": 1.0, "dimensions_of_bonding": 3, "is_polar": false, "nearest_neighbours_Å": {"C–O": 1.27, "Sr–O": 2.52, "Cs–O": 3.06}, "neighbours": {"Cs": "10 O at 3.06 to 3.48 Å and 4 C (2 at 3.42 and 2 at 3.52 Å) [2 more C at 3.69 Å]", "Sr": "8 O at 2.52 to 2.85 Å", "C": "3 O (1 at 1.27, 1 at 1.28 and 1 at 1.29 Å) and 2 Cs at 3.42 and 3.52 Å", "O1": "1 C at 1.29 Å, 2 Sr at 2.52 and 2.85 Å and 1 Cs at 3.13 Å", "O2": "1 C at 1.27 Å, 1 Sr at 2.53 Å and 2 Cs at 3.40 and 3.48 Å", "O3": "1 C at 1.28 Å, 1 Sr at 2.60 Å and 2 Cs at 3.06 and 3.11 Å"}, "shortest_distances_of_other_pairs_Å": {"Sr–C": 3.14}, "lowest_mixture_of_other_formulas": [{"formula": "SrCO3", "space_group": "Pnma", "share_of_atoms": 0.5, "formation_energy_eV_per_atom": -2.464, "structure_is_from": "the Materials Project"}, {"formula": "Cs2C2O5", "space_group": "P2_1", "share_of_atoms": 0.45, "formation_energy_eV_per_atom": -1.755, "structure_is_from": "our own calculations"}, {"formula": "O2", "space_group": "C2/m", "share_of_atoms": 0.05, "formation_energy_eV_per_atom": -0.028, "structure_is_from": "the Materials Project"}], "energy_above_that_mixture_meV_per_atom": 70}, "notes_on_the_results": {"notes": ["Through its 8 O, Sr shares edges with 2 Sr and 2 C, and corners with 4 C. Through its 3 O, C shares an edge with 1 Sr, and corners with 2 Sr. That count leaves out Cs.", "The formation energy is relative to bcc Cs, fcc Sr (ferromagnetic in r²SCAN, unlike the real metal; the moments lower that metal by about 8 meV per Sr atom), graphite and O₂ molecules.", "The magnetic order is undecided, since a rougher run with opposed spins, which are slight within the atomic spheres, ended near or below parallel spins and wasn't followed up.", "The crystal's carriers and moments are those of holes in its anions' p bands. A functional without exact exchange spreads such holes too far, and so can a hybrid on the same symmetric structure. A real crystal would probably trap them, on single anions or in bonds between two, and not be a magnetic metal."]}, "run_times": {"relaxation_and_ground_state": ["The learned potential PET-MAD, first guess at the structure, which DFT may not use (20 atoms): 14 s on 4 vCPUs (Intel Xeon).", "r²SCAN single point, 2 runs (20 atoms): 14 s (60 k-points, light settings) and 21 s (36 k-points, spin-polarised) on 4 vCPUs (Intel Xeon).", "r²SCAN single point, 13 runs (20 atoms): from 8 s (60 k-points, spin-polarised, light settings) to 54 s (294 k-points, spin-polarised) on 16 vCPUs, summing to 3.3 min.", "r²SCAN relaxation, 2 runs (20 atoms, 128 k-points, 5 steps): 26 s and 39 s (spin-polarised) on 16 vCPUs (Intel Xeon).", "r²SCAN single point with band energies, 2 runs (20 atoms, 294 k-points, spin-polarised): 36 s (bands at 216 k-points) and 41 s (bands at 10 k-points) on 16 vCPUs (Intel Xeon).", "Together these used 94 vCPU-minutes."]}}